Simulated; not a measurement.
{"series": "Scattering at the faces of CuAl2 (θ phase), with one adsorbed N in the cell", "what_changes": "the face", "about": "These values are gathered from the members' own records, and the series may have further members that aren't given here. A pair of members is compared in the methods that have both. The methods disagree on it if two put it in opposite orders, each by more than any stated margin, and it's otherwise too close to tell if one is within that margin. Signs are counted likewise. A percentage is null where the mean size is within the margin. Agreement between methods doesn't show that they're right.", "quantities": [{"quantity": "the defect's cross-section, in Å²", "methods_and_checks": ["Plane-wave PAW DFT in the DFT code gave the probabilities with which the face reflects each Bloch state at the Fermi level of a half-infinite crystal into each other one. Boltzmann's equation then gave what that costs a current along the face, with the crystal's own band velocities and one mean free path for all states. Nothing is fitted. Structures were relaxed in r²SCAN (with rVV10 under a sheet), in cells about 1 nm wide, but for steps and ordered layers. A learned potential first relaxed any defects and roughness, and annealed or melted any cover that was laid at random, which may have ordered. All methods share those structures. Faces and their endings were chosen by their geometry, and not by their energies. drift_lost is 0 for a face that keeps every electron's velocity along it, and 1 for a diffuse one, and it passes 1 where electrons are turned back. One minus it is the specularity that gives a thick film the same resistivity under Fuchs' boundary condition on this crystal's own Fermi surface. That isn't the one that the free-electron formula would fit, nor the share that keeps its wavevector. The added resistivity times the thickness is for one such face on a film that is much thicker than the mean free path, and doesn't depend on that path. Both are means over the current's directions in the face, unless one is named. A point defect's cross-section is the rise in drift_lost over the flat bare face's, times the area for each defect. The atoms are frozen. Left out are roughness on scales beyond the cell, any conduction by surface states or by a covering layer itself, collisions while an electron lingers at the face, and a thin film's own quantised bands. This method missed its lab check. The main method differed from 14 measured rises in resistivity of thin single-crystal films, of 6 elemental metals, by a factor of 1.8 on average (all too low), with a guessed roughness or cover and the other face diffuse. In the one magnet it was over fourfold too low. It differed from 12 measured effects of covering or roughening a face by a factor of 2.0 on average, and on differences between one metal's covers did hardly better than predicting none. Nearly all of those measurements are from one laboratory. No compound has a firm check. Earlier calculations of scattering at faces missed too. For adsorbates in eight small cells, a cutoff of 570 eV, a thicker slab and a denser self-consistent mesh each moved drift_lost by at most 1.5%, four times the summed k-points by at most 3% (but one bare face's by 7%), and a deeper and finer relaxation by at most 6%. Cells 1.5 times as wide moved it by at most 3% for four rough faces and by +13% for an oxidised one, and raised four lone adsorbates' cross-sections by 0 to 23%. A smearing of 0.2 eV can itself change a face's reflections. Quantum wave packets, in tight-binding models fitted to DFT, were run on wide unrelaxed films 4 to 10 nm thick, with a lifetime of 15 fs. Their rise over the bulk's resistivity was the following multiple of this model's for the same finite film: 1.07 to 1.4 for rough Cu(111) and Cu(100), 1.4 to 1.6 for rough Rh(111), 1.6 to 2.4 for rough Mo(100), 0.8 to 0.9 for flat Cu(111), 1.2 to 1.3 for flat Rh(111), and 1.6 to 1.9 for flat Mo(100). On flat Cu(100) they gave a rise of 2 to 4%, where this model gives under 0.5%."], "members": [{"member": "CuAl2(110), ending in Al that lies 1.35 Å above the next layer, of Al (cut 1)", "note": "It has one in each 163 Å².", "r²SCAN": 44.1, "PBEsol": 43.5, "LAK": 43.1}, {"member": "CuAl2(100), ending in Al that lies 1.09 Å above the next layer, of Al", "note": "It has one in each 115 Å². In this cell the flat bare face is reconstructed, with its outermost atoms 0.49 Å rms off the crystal's period. It may differ in another cell or when warm. Even the face's atoms over 4.8 Å from the defect moved by 0.41 Å rms, so its cross-section may include a change of the whole cell's reconstruction, and not be a lone defect's. Its own record has a further doubt.", "r²SCAN": 25.4, "PBEsol": 27.0, "LAK": 24.4}, {"member": "CuAl2(001), ending in Al", "note": "It has one in each 144 Å².", "r²SCAN": 23.4, "PBEsol": 24.3, "LAK": 23.1}], "agreement": {"margin": 1.5, "all methods": {"on_each_member's_sign": {"agree": 3, "disagree": 0}, "on_each_pair's_order": {"agree": 2, "disagree": 0, "too_close_to_tell": 1}}, "PBEsol against r²SCAN": {"on_each_member's_sign": {"agree": 3, "disagree": 0}, "on_each_pair's_order": {"agree": 3, "disagree": 0}, "mean_difference": 0.633, "mean_absolute_difference_as_percent_of_the_mean_size": 3.3, "mean_absolute_difference_in_changes_between_members_as_percent_of_their_mean_size": 10.6}, "LAK against r²SCAN": {"on_each_member's_sign": {"agree": 3, "disagree": 0}, "on_each_pair's_order": {"agree": 2, "disagree": 0, "too_close_to_tell": 1}, "mean_difference": -0.767, "mean_absolute_difference_as_percent_of_the_mean_size": 2.5, "mean_absolute_difference_in_changes_between_members_as_percent_of_their_mean_size": 3.4}}}, {"quantity": "the rise in resistivity times thickness for one defect on each nm², in µΩ cm nm", "methods_and_checks": ["Plane-wave PAW DFT in the DFT code gave the probabilities with which the face reflects each Bloch state at the Fermi level of a half-infinite crystal into each other one. Boltzmann's equation then gave what that costs a current along the face, with the crystal's own band velocities and one mean free path for all states. Nothing is fitted. Structures were relaxed in r²SCAN (with rVV10 under a sheet), in cells about 1 nm wide, but for steps and ordered layers. A learned potential first relaxed any defects and roughness, and annealed or melted any cover that was laid at random, which may have ordered. All methods share those structures. Faces and their endings were chosen by their geometry, and not by their energies. drift_lost is 0 for a face that keeps every electron's velocity along it, and 1 for a diffuse one, and it passes 1 where electrons are turned back. One minus it is the specularity that gives a thick film the same resistivity under Fuchs' boundary condition on this crystal's own Fermi surface. That isn't the one that the free-electron formula would fit, nor the share that keeps its wavevector. The added resistivity times the thickness is for one such face on a film that is much thicker than the mean free path, and doesn't depend on that path. Both are means over the current's directions in the face, unless one is named. A point defect's cross-section is the rise in drift_lost over the flat bare face's, times the area for each defect. The atoms are frozen. Left out are roughness on scales beyond the cell, any conduction by surface states or by a covering layer itself, collisions while an electron lingers at the face, and a thin film's own quantised bands. This method missed its lab check. The main method differed from 14 measured rises in resistivity of thin single-crystal films, of 6 elemental metals, by a factor of 1.8 on average (all too low), with a guessed roughness or cover and the other face diffuse. In the one magnet it was over fourfold too low. It differed from 12 measured effects of covering or roughening a face by a factor of 2.0 on average, and on differences between one metal's covers did hardly better than predicting none. Nearly all of those measurements are from one laboratory. No compound has a firm check. Earlier calculations of scattering at faces missed too. For adsorbates in eight small cells, a cutoff of 570 eV, a thicker slab and a denser self-consistent mesh each moved drift_lost by at most 1.5%, four times the summed k-points by at most 3% (but one bare face's by 7%), and a deeper and finer relaxation by at most 6%. Cells 1.5 times as wide moved it by at most 3% for four rough faces and by +13% for an oxidised one, and raised four lone adsorbates' cross-sections by 0 to 23%. A smearing of 0.2 eV can itself change a face's reflections. Quantum wave packets, in tight-binding models fitted to DFT, were run on wide unrelaxed films 4 to 10 nm thick, with a lifetime of 15 fs. Their rise over the bulk's resistivity was the following multiple of this model's for the same finite film: 1.07 to 1.4 for rough Cu(111) and Cu(100), 1.4 to 1.6 for rough Rh(111), 1.6 to 2.4 for rough Mo(100), 0.8 to 0.9 for flat Cu(111), 1.2 to 1.3 for flat Rh(111), and 1.6 to 1.9 for flat Mo(100). On flat Cu(100) they gave a rise of 2 to 4%, where this model gives under 0.5%."], "members": [{"member": "CuAl2(110), ending in Al that lies 1.35 Å above the next layer, of Al (cut 1)", "note": "It has one in each 163 Å².", "r²SCAN": 5.77, "PBEsol": 5.43, "LAK": 5.8}, {"member": "CuAl2(100), ending in Al that lies 1.09 Å above the next layer, of Al", "note": "It has one in each 115 Å². In this cell the flat bare face is reconstructed, with its outermost atoms 0.49 Å rms off the crystal's period. It may differ in another cell or when warm. Even the face's atoms over 4.8 Å from the defect moved by 0.41 Å rms, so its cross-section may include a change of the whole cell's reconstruction, and not be a lone defect's. Its own record has a further doubt.", "r²SCAN": 3.71, "PBEsol": 3.82, "LAK": 3.63}, {"member": "CuAl2(001), ending in Al", "note": "It has one in each 144 Å².", "r²SCAN": 4.66, "PBEsol": 4.61, "LAK": 4.67}], "agreement": {"margin": 0.2, "all methods": {"on_each_member's_sign": {"agree": 3, "disagree": 0}, "on_each_pair's_order": {"agree": 3, "disagree": 0}}, "PBEsol against r²SCAN": {"on_each_member's_sign": {"agree": 3, "disagree": 0}, "on_each_pair's_order": {"agree": 3, "disagree": 0}, "mean_difference": -0.0933, "mean_absolute_difference_as_percent_of_the_mean_size": 3.5, "mean_absolute_difference_in_changes_between_members_as_percent_of_their_mean_size": 21.8}, "LAK against r²SCAN": {"on_each_member's_sign": {"agree": 3, "disagree": 0}, "on_each_pair's_order": {"agree": 3, "disagree": 0}, "mean_difference": -0.0133, "mean_absolute_difference_as_percent_of_the_mean_size": 0.8, "mean_absolute_difference_in_changes_between_members_as_percent_of_their_mean_size": 5.3}}}]}